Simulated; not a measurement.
{"formula": "Ag2CdSiSe4", "space_group": "I-42m", "property": "point defect", "of": {"defect": "interstitial H"}, "method": {"name": "r²SCAN+rVV10 supercell at one k-point, searched from several starting structures in PBEsol, corrected for its size, and set against HSE06's band edges", "program": "VASP 6.6.1, with our DFT code for the band edges and the permittivity, and pydefect 0.10.1 for the correction", "known_error": "Hydrogen's levels were 0.07 eV from measured ones on average in eight semiconductors; formation energies were 0.5 eV off for Schottky and Frenkel pairs, nearly all in halides, and a like calculation of neutral oxygen vacancies was 0.8 eV off."}, "notes": ["Charges from +1 to −1 were calculated, in a supercell of 48 atoms whose images lie 11.0 Å apart. There, at one mean-value k-point, away from Γ, VASP relaxed eleven defect structures with PBEsol, and then, with r²SCAN+rVV10, the best at each charge that the defect held. A relaxation stops, often at its first step in the second functional, once it is predicted to gain under 4 meV more in the first or 8 meV in the second, and that gain is counted. One that runs out of steps may have up to 50 meV left. The size correction (after Kumagai and Oba) uses a static permittivity of 9.1 to 10.7 by axis.", "H₂ is taken as no richer than at 1000 K and 1 bar, and all else is at 0 K.", "Only its likeliest places were calculated, so a lower one may have been missed. Only the nearest neighbours are listed, so longer bonds may be left out.", "The remaining notes are on the crystal's structure and ground state.", "Another structure of this formula, one from our own calculations in space group I-4, lies 12 meV per atom below the crystal.", "r²SCAN+rVV10 puts Cu's and Ag's filled d levels too high, so such a compound's gap is typically 0.6 to 1.1 eV too narrow, and can close."], "values": {"host_band_gap_eV": 1.4, "stable_charges": [1, -1], "transition_levels": [{"charges": "+1/-1", "above_valence_band_eV": 0.99, "below_conduction_band_eV": 0.41}], "formation_energy_with_fermi_level_at_valence_band_top_eV": {"+1": 0.76, "-1": 2.75}, "formation_energy_with_fermi_level_in_mid_gap_eV": 1.46, "growth_for_these_energies": {"favours_the_defect": "most", "chemical_potentials_from_elements_at_0_K_eV": {"H": -0.71}, "in_equilibrium_with": ["H₂ gas at 1000 K and 1 bar"]}}, "structure": {"cell": {"a": 5.805, "c": 12.01}, "sites": [["Ag", "4d", 0, 0.5, 0.25], ["Cd", "2a", 0, 0, 0], ["Si", "2b", 0, 0, 0.5], ["Se", "8i", 0.2217, 0.2217, 0.3846]], "relaxed_in": "r²SCAN+rVV10", "starting_structure": "a calculated one, made by putting other elements into a structure from the Materials Project or the Crystallography Open Database and relaxing it with the learned potential PET-OMat"}, "ground_state": {"method": "r²SCAN+rVV10", "program": "our DFT code", "energy_above_hull_meV_per_atom": 30, "magnetic_order": "none"}, "notes_on_the_results": {"notes": ["Aligned by the mean electrostatic potential, HSE06's valence-band top lies 0.38 eV below r²SCAN+rVV10's, and its conduction-band bottom 0.26 eV above r²SCAN+rVV10's, whose gap is 0.76 eV with the supercell's settings. Unless it is said below, a deep level stays put while those edges move, so its depth changes by that edge's shift.", "The level (+1/−1) takes more than one electron at once (negative U), and there the charge 0 lies 0.39 eV higher by a hydrogen-like estimate.", "At a charge of +1, it has 1 Se at 1.51 Å, and one Ag atom has moved 0.8 Å away from it. At a charge of −1, it has 1 Si at 1.48 Å, and one Si atom has moved 0.8 Å towards it."]}, "run_times": {"this_property": ["Our DFT code, r²SCAN single point, 2 runs (8 atoms): 8 s (200 k-points) and 9 s (75 k-points) on 4 vCPUs.", "Our DFT code, r²SCAN single point with band energies, 3 runs (8 atoms): from 7 s (5×5×5 k-mesh, bands at 4 k-points) to 16 s (147 k-points, bands at 71 k-points) on 4 vCPUs, summing to 34 s.", "Our DFT code, HSE06 single point with band energies (8 atoms, 75 k-points, bands at 2 k-points): 79 s on 16 vCPUs (Intel Xeon).", "Our DFT code, r²SCAN DFPT Γ-point phonons, permittivity and Born charges with their ground state (8 atoms, 147 k-points, 8×8×8 k-mesh for the density and further k-points of its own for the field's response): 8.8 min on 4 vCPUs (Intel Xeon Platinum 8259CL).", "pydefect, finite-size charge corrections, 12 runs: 2 to 5 s each on 4 vCPUs (Intel Xeon), summing to 33 s.", "Its runs, timed or not, include those on the perfect crystal, and any on an element, but not those behind its hull of competing phases."]}}